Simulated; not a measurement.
{"formula": "Ca3(BH4)3(BO3)", "space_group": "Cmc2_1", "property": "band gap", "method": {"name": "HSE06, without phonons or spin–orbit coupling, but for the values that name the coupling", "program": "dft"}, "structure": {"cell": {"a": 8.937, "b": 7.999, "c": 11.748}, "sites": [["Ca", "4a", 0, 0.0793, 0], ["Ca", "8b", 0.2318, 0.2217, 0.2684], ["H", "4a", 0, 0.3508, 0.7928], ["H", "4a", 0, 0.4105, 0.3339], ["H", "8b", 0.1088, 0.4879, 0.1932], ["H", "8b", 0.1245, 0.2405, 0.4523], ["H", "8b", 0.1623, 0.3356, 0.979], ["H", "8b", 0.1799, 0.1238, 0.5945], ["H", "8b", 0.2442, 0.3575, 0.5643], ["B", "4a", 0, -0.001, 0.7758], ["B", "4a", 0, 0.4931, 0.754], ["B", "8b", 0.2235, 0.2213, 0.5216], ["O", "4a", 0, 0.1233, 0.1932], ["O", "8b", 0.1329, 0.0485, 0.8241]], "relaxed_in": "r²SCAN", "starting_structure": "a calculated one from the Materials Project"}, "values": {"band_gap_eV": 6.39, "gap_type": "direct", "valence_top_at": "Γ", "conduction_bottom_at": "Γ", "least_direct_gap_eV": 6.39, "band_gap_with_spin_orbit_eV": 6.39}, "ground_state": {"method": "r²SCAN", "program": "dft", "energy_above_hull_meV_per_atom": 0, "band_gap_eV": 5.22, "magnetic_order": "none"}, "notes_on_the_results": {"notes": ["Spin–orbit coupling doesn't change the gap in r²SCAN on this structure, and so is taken not to change HSE06's."], "on_the_method": {"known_error": "In our tests on 19 crystals other than halides to which it gave over 6 eV, HSE06 missed the measured gap, mostly an edge of absorption, by 0.65 eV on average, and was usually too narrow."}}, "run_times": {"this_property": ["HSE06 single point with band energies (44 atoms, 16 k-points, bands at 3 k-points): 17 s on 16 vCPUs (AMD EPYC).", "r²SCAN+SOC single point with band energies (44 atoms, 32 k-points, with a search for the band edges over many further k-points): 1.9 min on 16 vCPUs (AMD EPYC).", "Together these used 35 vCPU-minutes.", "Of these, the runs added for a study of the band edges with spin–orbit coupling (methods run: r²SCAN+SOC) used 31 vCPU-minutes.", "A calculation may also rest on runs that weren't added for it."]}}